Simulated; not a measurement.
{"formula": "SrThP2", "space_group": "R-3m", "property": "relaxed structure and formation energy", "method": {"name": "r²SCAN+rVV10", "program": "our DFT code"}, "notes": ["A learned potential took the relaxation's first steps, and DFT finished it. No distortion of lower symmetry was looked for, except any that an order of spins or orbitals brings, so the crystal may be unstable against one.", "The values with spin–orbit coupling rest on a further run, with no atom moved. All the others leave it out. In our tests on ThN and ThTe, the coupling raised the formation energy by 0.01 eV per atom in our DFT code, but by 0.06 and 0.03 in VASP.", "The hull is built from a list of measured and predicted phases of these elements, in the same method. Most of those were relaxed by a learned potential and then loosely by DFT, which in a few left the potential's cell as it was.", "In our tests the cohesive energies of Th to Cm missed by up to 1 eV per atom.", "The formation energy is relative to fcc Sr (ferromagnetic in r²SCAN+rVV10, unlike the real metal; the moments lower that metal by about 8 meV per Sr atom), fcc Th and black P (measured enthalpies usually start from red P or else from white P, which lies higher).", "Our list of phases has no other structure of this formula, so none was compared.", "Thorium has no stable isotope, so this crystal is radioactive."], "caution": "Some of these results are doubtful; see the notes after them.", "structure": {"cell": {"a": 4.255, "c": 21.02}, "sites": [["Sr", "3a", 0, 0, 0], ["Th", "3b", 0, 0, 0.5], ["P", "6c", 0, 0, 0.2418]], "relaxed_in": "r²SCAN+rVV10", "before_relaxation": {"source": "a calculated one from the Alexandria database", "space_group": "R-3m", "cell": {"a": 4.264, "c": 21.089}, "sites": [["Sr", "3a", 0, 0, 0], ["Th", "3b", 0, 0, 0.5], ["P", "6c", 0, 0, 0.2413]]}}, "values": {"formation_energy_eV_per_atom": -1.626, "energy_above_hull_meV_per_atom": 0, "cohesive_energy_eV_per_atom": 5.47, "band_gap_eV": 0.71, "gap_is_direct": false, "least_direct_gap_eV": 0.92, "density_g_per_cm3": 5.77, "volume_Å3_per_atom": 27.47, "magnetic_order": "none", "formation_energy_with_spin_orbit_eV_per_atom": -1.627, "band_gap_with_spin_orbit_eV": 0.65, "least_direct_gap_with_spin_orbit_eV": 0.83, "dimensions_of_bonding": 3, "is_polar": false, "nearest_neighbours_Å": {"Th–P": 2.92, "Sr–P": 3.12}, "neighbours": {"Sr": "6 P at 3.12 Å [SrP₆ octahedron, angles 86 to 94°]", "Th": "6 P at 2.92 Å [ThP₆ octahedron, angles 86 to 94°]", "P": "3 Th at 2.92 Å and 3 Sr at 3.12 Å"}, "lowest_mixture_of_other_formulas": [{"formula": "SrTh4P5", "space_group": "C2/m", "share_of_atoms": 0.625, "formation_energy_eV_per_atom": -1.684, "structure_is_from": "Alexandria"}, {"formula": "SrP", "space_group": "P-62m", "share_of_atoms": 0.375, "formation_energy_eV_per_atom": -1.258, "structure_is_from": "the Materials Project"}], "energy_above_that_mixture_meV_per_atom": -101}, "notes_on_the_results": {"notes": ["Through its 6 P, Sr shares edges with 6 Sr and 6 Th, and corners with 6 Th. Through its 6 P, Th shares edges with 6 Sr and 6 Th, and corners with 6 Sr.", "The relaxed crystal is itself among the listed phases, one from Alexandria.", "No moments survive from a start with parallel spins.", "The band gap is indirect, from Γ to the zone-boundary point k = (0, 0.5, 1). The least direct gap lies at the zone-boundary point k = (0, 0.5, 1). Here k is in the reciprocal axes of the conventional cell.", "At its size, the gap in r²SCAN+rVV10 is typically 20 to 40% too narrow, by our tests, and can be under half the real one."], "on_the_method": {"known_error": "On compounds with a large volume per atom in our tests, it missed measured formation enthalpies by 0.06 eV per atom and volumes by 1.7% on average. Its competing phases and elements may have used any of our builds. Put on one zero, their energies agreed within 0.13 meV per atom in nine of ten, but about one magnetic run in fifty ended in another state."}}, "run_times": {"relaxation_and_ground_state": ["The learned potential PET-MAD, first guess at the structure, which DFT may not use (4 atoms): 8 s on 4 vCPUs (AMD EPYC).", "Our DFT code, r²SCAN+rVV10 single point, 3 runs (4 atoms): from 3 s (108 k-points) to 4 s (392 k-points) on 4 vCPUs (AMD EPYC), summing to 11 s.", "Our DFT code, r²SCAN+rVV10 relaxation (4 atoms, 196 k-points, 5 steps): 6 s on 4 vCPUs (AMD EPYC).", "Our DFT code, r²SCAN+rVV10 single point with band energies, 2 runs (4 atoms, 242 k-points): 6 s (bands at 32 k-points) and 8 s (bands at 150 k-points) on 4 vCPUs (AMD EPYC).", "Our DFT code, r²SCAN+rVV10+SOC single point with band energies (4 atoms, 108 k-points, bands at 9 k-points): 8 s on 4 vCPUs (AMD EPYC).", "Together these used 3.1 vCPU-minutes."]}}